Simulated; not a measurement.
{"formula": "K2Fe2NpO6", "space_group": "Cm", "property": "effective masses", "method": {"name": "r²SCAN+U without spin–orbit coupling or phonons, as the bare bands' conductivity masses, averaged over each edge's carriers at 300 K", "program": "The DFT code and BoltzTraP2 26.3.1"}, "notes": ["A carrier's mass is the harmonic mean over directions.", "The distance to the next band is the least at one k-point, among the states within 0.1 eV of the edge.", "The masses are averaged over magnetic domains.", "The moments are held in their order, which a real crystal may have lost at 300 K. Another order, even of nearly the same energy, can halve or double a heavy mass.", "Values are capped at 50 mₑ. A heavier mass is only rough, and the interpolation's noise can make it far too light.", "These masses can depend strongly on the U, and with the same U two codes differed by a quarter in one of our tests. Real carriers in such a crystal may hop as small polarons, which are left out.", "In reality an actinide's 5f bands are much changed by spin–orbit coupling and by correlation, which are left out, so the figures for any edge that is made of them are only a rough guide.", "The remaining notes are on the crystal's structure and ground state.", "A partly filled 5f shell has several states in r²SCAN, and a calculation can end in one that is up to 0.1 eV per atom above the lowest, with another gap and another ranking of the magnetic orders. An order of the 5f electrons can distort a crystal far more here than it really does: in our tests it strained a cubic one by 3.5%.", "The ground state's moments on neptunium are the spins alone, without the orbital moments that spin–orbit coupling brings. The real moments on neptunium, and their order, may be quite different, or they may vanish.", "r²SCAN puts the filled 5f levels of neptunium too high and the empty ones too low, so the real gap may be much wider than r²SCAN's, as it was by 1.5 to 2 eV in our tests of three dioxides.", "With spin–orbit coupling a gap in r²SCAN+U is usually too narrow, so it needn't be nearer the real one than the gap without.", "r²SCAN+U can choose the wrong magnetic order, or give one to a crystal that really has none."], "caution": "Some of these results are doubtful; see the notes after them.", "structure": {"cell": {"a": 5.596, "b": 9.445, "c": 6.617, "beta": 109.33}, "sites": [["K", "4b", 0, 0.1773, 0], ["Fe", "4b", 0.0078, 0.3372, 0.4956], ["Np", "2a", 0.9953, 0, 0.4993], ["O", "2a", 0.2676, 0, 0.3344], ["O", "2a", 0.7517, 0, 0.6802], ["O", "4b", 0.2094, 0.1666, 0.6721], ["O", "4b", 0.2779, 0.3401, 0.3171]], "relaxed_in": "r²SCAN+U (U = 2.5 eV on Fe)", "starting_structure": "a calculated one from the Alexandria database"}, "values": {"electron_mass_mₑ": "over 50", "electron_masses_by_direction_mₑ": {"along a": "over 50", "along b": "over 50", "normal to the ab plane": "over 50"}, "electron_density_of_states_mass_mₑ": 29, "effective_density_of_conduction_states_at_300_K_per_cm3": 3.9e+21, "distance_to_the_next_conduction_band_of_its_spin_eV": 0.01, "hole_mass_mₑ": 46, "hole_masses_by_direction_mₑ": {"along b": 22, "at 2° from a": "over 50", "at 2° from the normal to the ab plane": "over 50"}, "hole_density_of_states_mass_mₑ": 21, "effective_density_of_valence_states_at_300_K_per_cm3": 2.4e+21, "distance_to_the_next_valence_band_of_its_spin_eV": 0.04}, "ground_state": {"method": "r²SCAN+U", "program": "dft", "energy_above_hull_meV_per_atom": 109, "magnetic_order": "antiferromagnetic"}, "notes_on_the_results": {"notes": ["Electrons: 58 mₑ along a, 61 along b and 710 normal to the ab plane, with a harmonic mean of 86. Their density-of-states mass, with all bands and valleys, is 28.7 mₑ. At the edge's own wavevector, the next band of its spin lies 0.07 eV higher. Among the states within 0.1 eV of the edge, that vertical distance falls to about 0.01 eV.", "Holes: 21.7 mₑ along b, 57 at 2° from a and 610 at 2° from the normal to the ab plane, with a harmonic mean of 45.9. Their density-of-states mass, with all bands and valleys, is 21.1 mₑ. At the edge's own wavevector, the next band of its spin lies 0.19 eV lower. Among the states within 0.1 eV of the edge, that vertical distance falls to about 0.04 eV.", "The magnetic cell is twice as large as the crystal's primitive cell. That folds the bands, so the next band can be the same one, brought from another wavevector.", "The remaining notes are on the crystal's structure and ground state.", "The crystal's relaxation began in space group C2/m with 11 atoms in the primitive cell, and didn't keep that symmetry."], "on_the_method": {"known_error": "We have no test on magnets or on bands as narrow as its electrons' and holes', whose masses depend strongly on the functional and the U, and whose real carriers often hop as small polarons."}}, "run_times": {"this_property": ["r²SCAN+U single point with band energies, 5 runs (22 atoms, 120 k-points, spin-polarised): from 41 s (bands at 40 k-points) to 7.8 min (bands at 320 k-points) on 16 vCPUs, summing to 18 min.", "BoltzTraP2, band interpolation and Boltzmann transport (22 atoms, 18 bands, 98 irreducible k-points): 14 s on 4 vCPUs (Intel Xeon).", "Together these used 4.9 vCPU-hours."]}}